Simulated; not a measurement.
{"formula": "Cu3Au", "space_group": "Pm-3m", "property": "relaxed structure and ground state", "method": {"name": "MS2", "program": "VASP 6.6.1", "in_general": "The crystal is relaxed with density functional theory in VASP, a plane-wave PAW code, using MS2, a meta-GGA functional, with spin. DFT starts from a learned potential's guess (PET-MAD or PET-OMat) where that lies near the starting structure, and from the starting structure too where the guess goes far. A few collinear magnetic orders are tried wherever a moment survives, and the relaxation keeps the starting symmetry unless such an order lowers it. All this is at 0 K, for perfectly ordered crystals, without zero-point energy, spin–orbit coupling, a Hubbard U or long-range dispersion forces. VASP gives the energies, forces and stresses, and our own optimiser moves the atoms and the cell, with the stress corrected for the finite cutoff. In our tests, runs on one structure settled in states up to 0.17 eV per atom apart, and volumes were up to 8% too small."}, "structure": {"cell": {"a": 3.71}, "sites": [["Cu", "3c", 0, 0.5, 0.5], ["Au", "1a", 0, 0, 0]], "relaxed_in": "MS2", "starting_structure": "a measured one from the Crystallography Open Database", "before_relaxation": {"space_group": "Pm-3m", "cell": {"a": 3.74}, "sites": [["Cu", "3c", 0, 0.5, 0.5], ["Au", "1a", 0, 0, 0]]}}, "values": {"volume_Å3_per_atom": 12.76, "density_g_per_cm3": 12.61, "formation_energy_eV_per_atom": -0.046, "band_gap_eV": 0.0, "magnetic_order": "none"}, "measured": ["Measured at an unlisted temperature: a = 3.740 Å (Crystal Structures, page 89, 1973; COD 9013496). The relaxed volume is 2.4% smaller."], "notes_on_the_results": {"notes": ["Relaxed Cu₃Au: space group Pm-3m, 4 atoms in the primitive cell, 12.76 Å³ per atom, 12.61 g/cm³", "Neighbours: Cu has 8 Cu at 2.62 Å and 4 Au at 2.62 Å [cuboctahedron]. Au has 12 Cu at 2.62 Å [cuboctahedron]. The shortest Au–Au distance is 3.71 Å.", "Formation energy: −0.046 eV per atom, from fcc Cu (space group Fm-3m) and fcc Au (space group Fm-3m).", "Magnetism: no moments. No lower state came from starting with parallel spins.", "Band gap (MS2): none, so it is a metal. The density of states at the Fermi level, averaged over about 0.1 eV, is 0.26 per eV per atom."]}, "run_times": {"this_calculation": ["VASP, MS2 single point, 3 runs (4 atoms, light settings): from 40 s (500 k-points) to 72 s (5×5×5 k-mesh, spin-polarised) on 4 vCPUs, summing to 2.8 min.", "The learned potential PET-OMat, finite-difference Hessian to precondition DFT's relaxation, 2 runs (4 atoms): 13 to 14 s each on 4 vCPUs.", "VASP, MS2 relaxation (4 atoms, 500 k-points, 3 steps): 4.5 min on 4 vCPUs (AMD EPYC).", "VASP, MS2 relaxation (4 atoms, 2,000 k-points, 3 steps): 3.6 min on 16 vCPUs (AMD EPYC).", "VASP, MS2 single point with band energies (4 atoms, 864 k-points, bands at 85 k-points): 2.8 min on 4 vCPUs (Intel Xeon).", "Together these used 99 vCPU-minutes."]}}